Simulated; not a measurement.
{"formula": "MgIn2Sn2", "space_group": "P4/mbm", "property": "Bader charges", "method": {"name": "r²SCAN, with Bader's analysis of the density", "program": "our DFT code", "known_error": "In our tests on over 100 crystals, our DFT code's and VASP's mean charges of an element differed by 0.01 e in the median, and by about 0.3 e at most, in perchlorates, where our DFT code's match a calculation with all the electrons."}, "notes": ["A Bader charge is not an oxidation state: in a salt it's usually smaller, and in an alloy it also counts how the atoms share the space.", "Our own script averages the atoms' charges, and gives any maximum of the density on a bond between two like atoms of a non-metal or metalloid to those atoms.", "Electrons between the atoms, as in an electride, count as an atom's unless the density has a maximum there.", "The values leave out spin–orbit coupling.", "The remaining notes are on the crystal's structure and ground state.", "r²SCAN puts grey tin, the reference for Sn, about 0.1 eV per atom too far below white tin, the metal (against the real difference in Mehl et al., arXiv:2010.07168). So a metal's formation energy can be about 0.1 eV too high for each Sn atom, as our fit to measured intermetallics also finds, with a wide scatter. That changes its energy above the hull only where elemental Sn is a competing phase."], "structure": {"cell": {"a": 7.73, "c": 4.529}, "sites": [["Mg", "2a", 0, 0, 0], ["In", "4h", 0.1707, 0.6707, 0.5], ["Sn", "4g", 0.3636, 0.8636, 0]], "relaxed_in": "r²SCAN", "starting_structure": "a calculated one from the Alexandria database"}, "values": {"mean_charges_e": {"Mg": 1.41, "In": 0.06, "Sn": -0.76}, "mean_basin_volumes_Å3": {"Mg": 10.2, "In": 28.8, "Sn": 33.8}}, "ground_state": {"method": "r²SCAN", "program": "our DFT code", "energy_above_hull_meV_per_atom": 152, "magnetic_order": "none"}, "notes_on_the_results": {"notes": ["The remaining notes are on the crystal's structure and ground state.", "Another structure of this formula, one from Alexandria in space group C2/m, lies 54 meV per atom below the crystal."]}, "run_times": {"this_property": ["Our DFT code, r²SCAN single point with Bader charges (10 atoms, 350 k-points): 33 s on 4 vCPUs (Intel Xeon)."]}}